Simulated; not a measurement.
{"formula": "AgAuZn4", "space_group": "C2/m", "property": "orbital make-up of the electronic states", "method": {"name": "r²SCAN, with Löwdin's projections of the states", "program": "our DFT code", "known_error": "In our tests on 61 crystals, our DFT code and VASP agreed within 0.05 eV on a centre and 1 point on a share nine times in ten, but another choice of orbitals often changes a share by 10 to 60% of itself, and typically moves a centre by 0.1 eV, or by 0.3 for an early metal's d and 0.7 for a metal's p."}, "notes": ["Our DFT code projects the states on free atoms' orbitals, made orthogonal by Löwdin's method, and our own script averages over energy, so counts and shares are approximate.", "A shell's centre is the mean energy of the middle 80% of its filled states, over all its element's atoms, and its marks are the means around their 10% and 90% points. Its count includes its share of the bonds, so a formally empty shell has one too.", "In our tests against measurement (in arXiv:1505.05245 and arXiv:2007.11150), r²SCAN put the d states of Zn and Cd 1.6 to 3.2 eV too high.", "Energies are from the Fermi level, and states are counted down to −12 eV, or −17 for Zn 3d. A shell may have gaps between its marks, so its centre is a mean and needn't be a level. Weight in a distant band can pull a mark far out, and the centre too.", "Densities of states are of both spins, and are converged to about 5%, except beside narrow peaks and in dips. Those at the Fermi level are averaged over about 0.1 eV, so beside a steep edge they take in its tail.", "These states are calculated without spin–orbit coupling, which would split Au 5d."], "caution": "Some of these results are doubtful; see the notes after them.", "values": {"filled_shells": {"Ag 4d": {"electrons_per_atom": 9.9, "centre_eV": -5.6, "lower_mark_eV": -7.2, "upper_mark_eV": -4.5}, "Au 5d": {"electrons_per_atom": 9.8, "centre_eV": -5.38, "lower_mark_eV": -7.3, "upper_mark_eV": -4.1}, "Zn 3d": {"electrons_per_atom": 10.0, "centre_eV": -7.98, "lower_mark_eV": -8.5, "upper_mark_eV": -7.2}}, "states_at_the_fermi_level_per_eV_per_atom": 0.21, "mean_states_per_eV_per_atom_in_ranges_from_the_fermi_level": {"−1.5 to 0 eV": 0.24, "−0.3 to 0 eV": 0.21, "0 to 0.3 eV": 0.21, "0 to 1.5 eV": 0.22}, "shares_at_the_fermi_level_percent": {"Au 5d": 3, "Ag 4d": 2, "Zn 3d": 2, "the rest": 93}, "states_at_the_fermi_level_per_eV_per_atom_of_its_element": {"Ag 4d": 0.029, "Au 5d": 0.041, "Zn 3d": 0.005}}, "structure": {"cell": {"a": 4.561, "b": 8.645, "c": 4.591, "beta": 94.33}, "sites": [["Ag", "2a", 0, 0, 0], ["Au", "2d", 0, 0.5, 0.5], ["Zn", "4g", 0, 0.329, 0], ["Zn", "4h", 0, 0.1709, 0.5]], "relaxed_in": "r²SCAN", "starting_structure": "a calculated one from the Alexandria database"}, "ground_state": {"method": "r²SCAN", "program": "our DFT code", "energy_above_hull_meV_per_atom": 40, "magnetic_order": "none"}, "notes_on_the_results": {"notes": ["Within 1.5 eV of the Fermi level the density of states, per eV and atom and averaged over about 0.1 eV, is highest (0.28) at the lower end of that range. Within 1.5 eV of the Fermi level it is lowest (0.18) at +1.10 eV.", "The rest of the states lies in shells that aren't named, such as most elements' outer s, or in no orbital, as between the atoms. At the Fermi level it is so large that the named shells are a poor description. Most metals' empty p shells aren't projected on, so their neighbours' counts and shares take in part of that weight.", "The remaining notes are on the crystal's structure and ground state.", "The crystal's relaxation began in space group P-1 with 6 atoms in the primitive cell, and ended within 0.03 Å of the higher symmetry of space group C2/m."]}, "run_times": {"this_property": ["Our DFT code, r²SCAN single point with density of states (6 atoms, 576 k-points, 3,360-point k-mesh for the density of states): 38 s on 16 vCPUs (AMD EPYC)."]}}